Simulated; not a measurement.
{"formula": "Sc3Ru2RhAl3", "space_group": "P-62m", "property": "Mössbauer parameters", "of": {"nucleus": "99Ru"}, "method": {"name": "r²SCAN", "program": "dft", "known_error": "In our tests its isomer shifts missed 11 measured ones by 0.06 mm/s on average, of a range of 1.9."}, "notes": ["The parameters are for atoms at rest. Velocities are for the γ ray of 89.4 keV. The coupling is eQVzz, for the excited level's tabulated quadrupole moment Q of +231 mb (Stone, IAEA, INDC(NDS)-0833, 2021).", "The isomer shift is against Ru metal, from the density at the nucleus by a straight line that is fitted to the measured shifts of 11 sites. Four of those are complex ions, which we calculated in salts of our own choice. We haven't compared this nucleus's calculated couplings with measured ones."], "values": {"sites": {"Ru": {"isomer_shift_mm_per_s": 0.14, "quadrupole_coupling_mm_per_s": 0.53, "Vzz_1e21_V_per_m2": 6.82, "asymmetry": 0, "Vzz_axis": "along c"}}}, "structure": {"cell": {"a": 6.677, "c": 3.93}, "sites": [["Sc", "3f", 0.4157, 0, 0], ["Ru", "2d", "1/3", "2/3", 0.5], ["Rh", "1a", 0, 0, 0], ["Al", "3g", 0.7558, 0, 0.5]], "relaxed_in": "r²SCAN", "starting_structure": "a calculated one from the Alexandria database"}, "ground_state": {"method": "r²SCAN", "program": "dft", "energy_above_hull_meV_per_atom": 90, "magnetic_order": "none"}, "notes_on_the_results": {"notes": ["By Löwdin's projections, Ru's d orbitals hold 7.71 electrons, and dxy + dx²−y² − (dxz + dyz)/2 − dz² is −0.07, with z along the axis of Vzz. These counts move charge from anions to cations, so they compare only between sites with like neighbours, and to about 0.03 electron. A positive imbalance makes Vzz more positive, but uneven p orbitals, which aren't counted, often outweigh it."]}, "run_times": {"this_property": ["r²SCAN single point with electric field gradients (9 atoms, 3,024 k-points): 15 s on 16 vCPUs (AMD EPYC).", "r²SCAN single point with electric field gradients (9 atoms, 1,600 k-points): 26 s on 4 vCPUs (AMD EPYC).", "r²SCAN single point (9 atoms, 832 k-points): 22 s on 4 vCPUs (AMD EPYC).", "Together these used 7.2 vCPU-minutes."]}}